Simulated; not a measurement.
{"formula": "Ag2ZnSnTeS3", "space_group": "Cm", "property": "lattice thermal conductivity", "of": {"temperature_K": 600}, "method": {"name": "the phonons' Boltzmann equation with three-phonon, four-phonon and isotope scattering, and wave-like tunnelling between branches, on forces from r²SCAN+rVV10", "program": "The DFT code, phono3py 4.13 and FourPhonon 1.3, with our own scripts for the force constants", "known_error": "In our tests near 300 K, some in PBEsol, crystals that were too anharmonic for this method or had imaginary modes came out at 0.3 to 4 times the measured value."}, "notes": ["Te and S are ordered here on sites with like surroundings, over which a real sample may mix them at random. The conductivity is the ordered model's. Scattering by disorder is left out, so the disordered alloy's may be several times lower, above all where it mixes unlike masses.", "An element's sites are numbered in the order in which the structure lists them.", "Wavevectors q are in the reciprocal axes of the conventional cell.", "The values leave out spin–orbit coupling.", "The remaining notes are on the crystal's structure and ground state.", "r²SCAN+rVV10 puts Cu's and Ag's filled d levels too high, so such a compound's gap is typically 0.6 to 1.1 eV too narrow, and can close."], "caution": "Some of these results are doubtful; see the notes after them.", "structure": {"cell": {"a": 8.11, "b": 7.781, "c": 7.404, "beta": 123.28}, "sites": [["Ag", "4b", 0, 0.2048, 0], ["Zn", "2a", 0.4929, 0, 0.458], ["Sn", "2a", 0.9841, 0, 0.4739], ["Te", "2a", 0.3864, 0, 0.7382], ["S", "2a", 0.8362, 0, 0.6823], ["S", "4b", 0.372, 0.2468, 0.2395]], "relaxed_in": "r²SCAN+rVV10", "starting_structure": "a calculated one from the Open Quantum Materials Database"}, "values": {"conductivity_W_per_m_K": null}, "ground_state": {"method": "r²SCAN+rVV10", "program": "dft", "energy_above_hull_meV_per_atom": 80, "magnetic_order": "none"}, "notes_on_the_results": {"notes": ["The conductivity isn't settled, since in displacements as large as thermal motion's at 600 K the cubic forces are 32.7% of the harmonic ones, and we trust force constants of the lattice at rest only up to 30%. The fitted force constants give no imaginary phonon.", "Its phonons' widths are on average 14.6% of their frequencies, where we trust this perturbation theory only up to 8%. Without four-phonon scattering, whose calculated rates are unsure once they are so high, the mean width would be 5.7%. The solution itself came to 0.46 W/(m K), as a mean over directions. That and the figures below may be far off, and count as no values. In our tests, crystals that were too anharmonic mostly came out at 0.4 to 0.9 times their measured conductivities, but CuI at 4 times. The force constants were fitted to the forces in 178 randomly displaced supercells, with Born charges found by perturbation theory with r²SCAN.", "By direction, the solution came to 0.45 W/(m K) along a, 0.57 along b and 0.41 along c, and its principal values are 0.36, 0.46 and 0.57. The lowest lies 10° from the normal to a and b.", "The heat capacity is 1.67 MJ/(m³ K). In displacements as large as classical thermal motion's, the cubic forces are 33% of the harmonic ones. The strongest bonds set that figure, which says little of a loosely held atom. Over all the modes, most of which carry little heat, the phonons' widths are on average 14.6% of their frequencies, and would be 5.7% without four-phonon scattering. Four-phonon collisions make 44% of the scattering of those that carry the heat.", "Half of the heat is carried by phonons below 38 cm⁻¹, and nine tenths below 129, in a spectrum that reaches 350. Half is carried by free paths of over 2.8 nm, in modes that hold 1.4% of the heat capacity. Half is carried by phonons that are faster than 1.5 km/s, and half by those that live longer than 1.5 ps. These medians follow whichever modes still carry the heat, so more scattering can raise them.", "By frequency, in steps of 25 cm⁻¹ from zero, the shares of the heat are 41, 15, 20, 10, 2, 3, 0, 0, 1 and 3%, with 2% above 250. By branch, counted from the lowest at each wavevector, the first 6 carry 21, 22, 8, 2, 3 and 3%, and the other 18 together 40%.", "These are the 8 modes with the largest shares of the heat on this mesh of 1,458 wavevectors, each with its number of equivalent wavevectors, its frequency, speed and lifetime, and their joint share: branch 2 at q = (0, 1/9, 0), ×2, 11 cm⁻¹, 2.2 km/s, 45 ps, 4.0%; branch 1 at q = (1/9, 0, −1/9), ×2, 8 cm⁻¹, 1.7 km/s, 58 ps, 3.2%; branch 2 at q = (0, 0, 1/9), ×2, 11 cm⁻¹, 1.8 km/s, 32 ps, 2.0%; branch 1 at q = (0, 1/9, 0), ×2, 5 cm⁻¹, 1.1 km/s, 87 ps, 1.9%; branch 3 at q = (0, 0, 1/9), ×2, 23 cm⁻¹, 3.8 km/s, 6.6 ps, 1.9%; branch 2 at q = (1/9, 0, −1/9), ×2, 9 cm⁻¹, 1.6 km/s, 35 ps, 1.9%; branch 2 at q = (1/9, 0, 0), ×2, 9 cm⁻¹, 1.5 km/s, 42 ps, 1.8%; branch 1 at q = (1/9, 0, 0), ×2, 6 cm⁻¹, 1.5 km/s, 39 ps, 1.8%. The modes nearest Γ also stand for the longer waves that the mesh misses, so their shares, and those of the lowest frequencies, depend on the mesh. The four-phonon rates are sampled at random, so the lifetime and share of a mode that is scattered mostly that way can be far off.", "It would be 76% higher without four-phonon scattering, the same with one isotope of each element, and the same by relaxation times, which treat every collision as resisting the flow. Tunnelling between modes gives 40% of it, or 0.18 W/(m K), which is left out of the shares of the heat above. Our own correction for the longest sound waves, which phono3py's mesh samples poorly, gives 7% of the conductivity. In grains of 100 nm, whose walls scatter every phonon, it is 0.42 W/(m K), or 91% as much. Of the heat in those grains, tunnelling aside, half is carried below 50 cm⁻¹ and nine tenths below 135, and the lowest three branches carry 45%. With the bulk crystal's tunnelling, the conductivity within such a grain is 0.43 W/(m K) along a, 0.53 along b and 0.36 along c. Tunnelling isn't calculated again for the mean values without four-phonon scattering, with one isotope of each element and in grains, but is held at 0.18 W/(m K).", "By the fitted force constants, the lowest optical mode at Γ is 38 cm⁻¹, moving the atoms mostly along b, with 38% of its kinetic energy on Ag, 25% on Sn, 20% on Zn and 13% on S (12% on S2); and the lowest mode of the waves that double the cell, at the zone-boundary point q = (1, 0, 0), is 24 cm⁻¹, moving the atoms mostly along b, with 68% of its kinetic energy on Ag and 26% on Te. Under 40 cm⁻¹ the fit can be off by tens of cm⁻¹, and can hide a weak instability.", "At 600 K its phonons are strongly damped. Heat then also shifts their frequencies, which is left out, and can change the value by a third or more.", "A separate calculation of its harmonic spectrum, by frozen waves, found no imaginary mode at its own wavevectors."]}, "run_times": {"this_property": ["Drawing of randomly displaced supercells: 1 s on 4 vCPUs (Intel Xeon).", "r²SCAN+rVV10 single point, 182 runs: from 13 s (24 atoms, 32 k-points) to 66 s (40 atoms, 60 k-points) on 16 vCPUs (AMD EPYC), summing to 85 min.", "r²SCAN DFPT permittivity and Born charges with their ground state (8 atoms, 180 k-points, further k-points of its own for the field's response): 1.8 min on 16 vCPUs (AMD EPYC).", "phono3py and FourPhonon, phonon Boltzmann transport with three-phonon scattering and randomly sampled four-phonon processes, after a fit of force constants to given forces (8 atoms, 1,458 three-phonon q-points): 5.5 min on 16 vCPUs (Intel Xeon).", "Together these used 25 vCPU-hours."]}}